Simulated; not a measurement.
{"formula": "LaRh2Sb2", "space_group": "P4/nmm", "property": "magnetic moments under pressure", "method": {"name": "r²SCAN, from cells of slightly less and more volume with the shape and atoms relaxed, at 0 K", "program": "dft", "known_error": "In our tests of r²SCAN on three strongly magnetic metals, the net moment's fall with pressure was within 12% of the measured one in two of them, but three times too small in YFe₂, and in 29 crystals whose d ln m/d ln V was 1 or more, another meta-GGA found no magnetic order in half, and typically differed by a factor of two in the rest."}, "notes": ["The values leave out spin–orbit coupling.", "The remaining notes are on the crystal's structure and ground state.", "The magnetic orders were compared without spin–orbit coupling, which is strong on Rh, and can change which is lowest."], "caution": "Some of these results are doubtful; see the notes after them.", "structure": {"origin_choice": 2, "cell": {"a": 4.568, "c": 10.447}, "sites": [["La", "2c", 0.25, 0.25, 0.2473], ["Rh", "2a", 0.75, 0.25, 0], ["Rh", "2c", 0.25, 0.25, 0.6207], ["Sb", "2b", 0.75, 0.25, 0.5], ["Sb", "2c", 0.25, 0.25, 0.8692]], "relaxed_in": "r²SCAN", "starting_structure": "a calculated one, made by putting other elements into a structure from the Materials Project or the Crystallography Open Database and relaxing it with the learned potential PET-OMat"}, "values": {"log_moment_slope_with_log_volume": 2.3, "hydrostatic_bulk_modulus_GPa": 122}, "ground_state": {"method": "r²SCAN", "program": "dft", "energy_above_hull_meV_per_atom": 0, "magnetic_order": "antiferromagnetic", "kind_of_order_is_decided_in_this_method": false}, "notes_on_the_results": {"notes": ["With 2% less and more volume (steps of 0.02 in ln V), and the shape and atoms relaxed, in the same magnetic order, the pressure changes by +2.55 and −2.32 GPa, which is a bulk modulus of 122 GPa. Each 1% of volume changes a by 0.37% and c by 0.26%.", "The integral of the spin density's size, which is 0.10 μB per atom, changes by −4.75% when squeezed and by +4.46% when stretched, so d ln m/d ln V is 2.30.", "Its elastic constants didn't settle whether the structure is mechanically stable, and these results are for it with its symmetry kept.", "The remaining notes are on the crystal's structure and ground state.", "The magnetic order is undecided, since the lowest states are too close to rank with confidence. DFT often gives a metal weak moments that the real one lacks, so this one's may not be real."]}, "run_times": {"this_property": ["r²SCAN relaxation in a fixed cell, 5 runs (20 atoms, 256 k-points, spin-polarised): from 59 s (1 step) to 2.2 min (4 steps) on 16 vCPUs (Intel Xeon), summing to 9.2 min."]}}